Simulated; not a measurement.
{"formula": "LiTl2PbBr5", "space_group": "Cmc2_1", "property": "electric field gradients and quadrupole couplings", "method": {"name": "r²SCAN+rVV10", "program": "dft", "known_error": "In our tests on 74 crystals, 83 quadrupole couplings of various elements lay typically 10% from the measured ones, and within 25% four times in five, though small ones can be far off."}, "notes": ["The gradients are for atoms at rest. Vzz is the tensor's principal value of largest size. A coupling is the size of eQVzz/h, for the isotope's tabulated quadrupole moment Q (Stone, IAEA, INDC(NDS)-0833, 2021). A site's number counts its element's sites in the structure's order.", "Spin–orbit coupling is left out, which can move the gradients at and beside Tl and Pb. In our tests it moved some heavy elements' by next to nothing, and Bi's in Bi₂Se₃ by over half.", "We haven't compared a gradient at Tl1, Tl2 and Pb with measurement, so the known error doesn't cover it.", "The remaining notes are on the crystal's structure and ground state.", "Without spin–orbit coupling, the gap in r²SCAN+rVV10 of a halide of Tl or Pb is typically about 10% too narrow.", "With spin–orbit coupling a gap in r²SCAN+rVV10 is usually too narrow, so it needn't be nearer the real one than the gap without."], "caution": "Some of these results are doubtful; see the notes after them.", "values": {"sites": {"Li": {"Vzz_1e21_V_per_m2": 0.088, "asymmetry": 0.06, "isotope": "7Li", "quadrupole_coupling_size_MHz": 0.085, "highest_NQR_line_MHz": 0.042}, "Tl1": {"Vzz_1e21_V_per_m2": 6.52, "asymmetry": 0.7}, "Tl2": {"Vzz_1e21_V_per_m2": 6.42, "asymmetry": 0.34}, "Pb": {"Vzz_1e21_V_per_m2": 6.28, "asymmetry": 0.84}, "Br1": {"Vzz_1e21_V_per_m2": -5.57, "asymmetry": 0.06, "Vzz_axis": "towards a neighbouring Li", "isotope": "79Br", "quadrupole_coupling_size_MHz": 41.6, "highest_NQR_line_MHz": 20.8}, "Br2": {"Vzz_1e21_V_per_m2": 6.34, "asymmetry": 0.31, "Vzz_axis": "along b (towards a neighbouring Pb)", "isotope": "79Br", "quadrupole_coupling_size_MHz": 47.3, "highest_NQR_line_MHz": 24.0}, "Br3": {"Vzz_1e21_V_per_m2": -7.0, "asymmetry": 0.15, "Vzz_axis": "towards a neighbouring Li", "isotope": "79Br", "quadrupole_coupling_size_MHz": 52.2, "highest_NQR_line_MHz": 26.2}, "Br4": {"Vzz_1e21_V_per_m2": -12.3, "asymmetry": 0.39, "Vzz_axis": "along b", "isotope": "79Br", "quadrupole_coupling_size_MHz": 92.1, "highest_NQR_line_MHz": 47.2}, "Br5": {"Vzz_1e21_V_per_m2": 7.32, "asymmetry": 0.91, "Vzz_axis": "along b", "isotope": "79Br", "quadrupole_coupling_size_MHz": 54.7, "highest_NQR_line_MHz": 30.9}}}, "structure": {"cell": {"a": 4.452, "b": 18.795, "c": 13.425}, "sites": [["Li", "4a", 0, 0.0468, 0], ["Tl", "4a", 0, 0.3749, 0.1051], ["Tl", "4a", 0, 0.3978, 0.7457], ["Pb", "4a", 0, 0.2975, 0.4074], ["Br", "4a", 0, 0.0094, 0.6654], ["Br", "4a", 0, 0.1403, 0.4227], ["Br", "4a", 0, 0.183, 0.0617], ["Br", "4a", 0, 0.2116, 0.7563], ["Br", "4a", 0, 0.4614, 0.4109]], "relaxed_in": "r²SCAN+rVV10", "starting_structure": "a calculated one from the Alexandria database"}, "ground_state": {"method": "r²SCAN+rVV10", "program": "dft", "energy_above_hull_meV_per_atom": 17, "magnetic_order": "none"}, "notes_on_the_results": {"notes": ["By Löwdin's projections, Br3's p orbital along the axis of Vzz holds 1.88 electrons, and the two across it 1.78 each on average; Br4's p orbital along the axis of Vzz holds 1.87 electrons, and the two across it 1.75 each on average; Br5's p orbital along the axis of Vzz holds 1.78 electrons, and the two across it 1.90 each on average. These counts move charge from anions to cations, so they compare only between sites with like neighbours, and to about 0.03 electron. In our tests an imbalance of under 0.2 electron followed the gradient poorly.", "Where the asymmetry is near 1, Vzz's sign and axis say little."]}, "run_times": {"this_property": ["r²SCAN+rVV10 single point with electric field gradients (18 atoms, 80 k-points): 28 s on 16 vCPUs (Intel Xeon).", "r²SCAN+rVV10 single point (18 atoms, 80 k-points): 15 s on 16 vCPUs (AMD EPYC).", "Together these used 11 vCPU-minutes."]}}